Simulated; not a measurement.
{"title": "SiHCl₃(g) + H* → SiHCl₂* + HCl(g), at a surface Sn atom next to Ge on H-covered Ge(001)-2×1", "sort": "exchange with a surface group", "process": "epitaxy on Ge from the vapour, or its doping, pretreatment or contamination", "equation": "SiHCl₃(g) + H* → SiHCl₂* + HCl(g)", "surface": "H-covered Ge(001)-2×1: rows of dimers, eight to a cell. Each dangling bond bears H. The site is the two atoms of one dimer (Sn and Ge), which each bear H. The step takes place at the first of those two atoms. In the equation, * marks a group on the surface.", "molecules": ["trichlorosilane"], "series": [{"series": "exchange with a surface group, as the reaction changes (crystal: Ge; face: (001)-2×1; cover of the other sites: H; at a surface Sn atom next to Ge)", "what_changes": "the reaction", "here": "SiHCl₃(g) + H* → SiHCl₂* + HCl(g)"}, {"series": "exchange with a surface group, as the site's atoms change (reaction: SiHCl₃(g) + H* → SiHCl₂* + HCl(g); crystal: Ge; face: (001)-2×1; cover of the other sites: H)", "what_changes": "the site's atoms", "here": "at a surface Sn atom next to Ge"}], "method": {"slab": "The slab has 7 atomic layers, and was built at the bulk's r²SCAN+rVV10 lattice constants. Its lowest two layers are held, as is the underside's ending of H. The top's reconstruction and cover were chosen, and weren't tested against others. For this record DFT relaxed all but the 64 held atoms of the slab's 160 (SnGe₁₁₁H₄₈), in a periodic cell of 16.00 by 16.00 Å at 90° (2.56 nm²) that is 27.5 Å high.", "dft": "Plane-wave PAW DFT in our DFT code, with a cutoff of 510 eV (around which the plane waves fade out), the single k-point (0.25, 0.25), Gaussian smearing of 0.02 eV and a dipole correction. Each gas is one molecule in a box, at the same cutoff. Structures were converged on r²SCAN+rVV10's own forces, to 0.03 eV/Å unless a doubt says otherwise, by our optimiser, in which a learned potential only chooses the next point. Each energy is then a single point with a search for lower electronic states, magnetic ones included. The values in HSE06-D3(BJ), rev-vdW-DF2, RPBE and ωB97M-V are such single points on r²SCAN+rVV10's structures, and not those methods' own minima or saddles. RPBE has no dispersion term, so can put a state that dispersion binds, as it does a large adsorbed molecule, far too high.", "search": "Paths were searched with the potential PET-MAD (PET-MAD-S 1.6, learned from r²SCAN without spin), with D3(BJ) added. From 2 choices of reacting atoms it relaxed 144 poses with the bonds half made, tried to climb from 17 of them to saddles, and drove the bonds from 10 other starts, and found 7 paths, repeats included. The choices were of these sorts: the two bonds swap partners; the molecule's Si atom gives one of its own H atoms to the leaving group, and takes the surface's. 4 of the lowest paths were then tried in DFT. The record gives one that runs downhill from the gas if there is one, and otherwise the lowest, preferring those without side reactions. Each saddle has a negative curvature in DFT, and was followed down on both sides. A lower path, or another reaction altogether, may exist. Any barrier between the gas and the path's start wasn't searched for in DFT.", "clusters": "A value “on a cluster” is the slab's in ωB97M-V, plus the named method's less ωB97M-V's on H11Cl3Ge3SiSn, which is cut from each structure around the reacting atoms, with H on its 8 cut bonds. A gas is its own cluster. Those runs are our DFT code's, all-electron and scalar-relativistic, with the functionals in x2c-TZVPPall with added diffuse functions, and with no counterpoise correction. CCSD(T) is on restricted Hartree–Fock orbitals, with a frozen core and frozen natural orbitals, in x2c-TZVPPall, and MP2 adds the step to x2c-QZVPPall with diffuse functions, without extrapolating. Whatever the cluster leaves out, such as most of a molecule's binding by dispersion, stays the hybrid's. As a test of the cut, the change from r²SCAN+rVV10 to ωB97M-V in the barrier differs by 0.08 eV between cluster and slab, or 5% of that value.", "zero_point_terms": "They are harmonic, from the vibrations of 11 atoms at and around the reacting bonds, with all the others held. Each is for r²SCAN+rVV10's own states, and needn't suit a method whose value is between others.", "warnings": "The optimiser's points go through the program's interface for dynamics, which can warn of a trajectory's energy whenever the search jumps to an unrelated structure. A real change of electronic state at a given structure shows against its single point, and is then listed as a doubt."}, "known_errors": ["This sort of step hasn't been checked against measurements. Where 17 of our saddles' energies from the gas were set against experiments, mostly for small molecules on silicon and metals, r²SCAN+rVV10 was off by 0.38 eV on average (70% of their mean size), and too low in 16. On the same structures the error was 0.30 eV (55%) in rev-vdW-DF2, 0.28 eV (51%) in RPBE.", "In 94 random steps of this kind, a second search with two to four times the tries found a path more than 0.1 eV lower, or one with no barrier, in 6, where barriers averaged 1.0 eV. Six slower ones hadn't ended, and neither search can find a mechanism that wasn't among its routes.", "On our structures, mostly of non-metals, VASP's single points repeated 133 of r²SCAN+rVV10's barriers to 0.008 eV on average (1% of their mean size), and 159 reaction energies to 0.012 eV (1%). A finer k-mesh moved such values by under 0.01 eV on average (under 1%), and by 0.17 eV at most.", "Energies are electronic ones, extrapolated to no smearing, with no zero-point, thermal or entropy terms and no spin–orbit coupling. They hold for this slab and coverage, and the slab's size wasn't varied for this case."], "reacting_bonds": {"site_and_mechanism": "the molecule's Si atom gives one of its own H atoms to the leaving group, and takes the surface's", "bonds_to_form": ["Si161–Sn11", "Si161–H159", "H165–Cl162"], "bonds_to_break": ["Si161–Cl162", "Si161–H165", "Sn11–H159"]}, "outcome": "Two saddles were found on the path.", "values": [{"quantity": "barrier", "definition": "The energy of saddle 2 less that of intermediate 1. It's the path's largest rise from a minimum to a later saddle.", "eV": {"r²SCAN+rVV10": 1.72, "CCSD(T) on a cluster": 1.95, "HSE06-D3(BJ)": 1.74, "rev-vdW-DF2": 1.6, "RPBE": 2.05, "ωB97M-V": 1.95}, "agreement": "The slab's 4 methods with dispersion span 0.35 eV, or 20% of r²SCAN+rVV10's value.", "zero_point_term_to_add_eV": {"r²SCAN+rVV10": -0.09}}, {"quantity": "saddle's energy from the gas", "definition": "The energy of saddle 2 less that of the reactants apart. It's negative where the saddle lies below the gas's level.", "eV": {"r²SCAN+rVV10": 1.37, "CCSD(T) on a cluster": 1.57, "HSE06-D3(BJ)": 1.24, "rev-vdW-DF2": 1.24, "RPBE": 2.13, "ωB97M-V": 1.57}, "agreement": "The slab's 4 methods with dispersion agree on the sign, and span 0.33 eV, or 24% of r²SCAN+rVV10's value. RPBE, without dispersion, has the same sign as r²SCAN+rVV10.", "zero_point_term_to_add_eV": {"r²SCAN+rVV10": -0.04}}, {"quantity": "reverse barrier", "definition": "The energy of saddle 2 less that of the path's end. It's the largest such rise on the way back from the path's end.", "eV": {"r²SCAN+rVV10": 1.12, "CCSD(T) on a cluster": 1.39, "HSE06-D3(BJ)": 1.25, "rev-vdW-DF2": 1.04, "RPBE": 1.27, "ωB97M-V": 1.35}, "agreement": "The slab's 4 methods with dispersion span 0.31 eV, or 28% of r²SCAN+rVV10's value.", "zero_point_term_to_add_eV": {"r²SCAN+rVV10": -0.05}}, {"quantity": "largest rise", "definition": "Each method's own largest rise from one state to a later one, between the reactants and the products, among the states that it calculated. In r²SCAN+rVV10 it's from intermediate 1 to saddle 2.", "eV": {"r²SCAN+rVV10": 1.72, "CCSD(T) on a cluster": 1.96, "HSE06-D3(BJ)": 1.74, "rev-vdW-DF2": 1.6, "RPBE": 2.13, "ωB97M-V": 1.96}, "agreement": "The slab's 4 methods with dispersion span 0.36 eV, or 21% of r²SCAN+rVV10's value.", "zero_point_term_to_add_eV": {"r²SCAN+rVV10": -0.09}}, {"quantity": "adsorption energy", "definition": "The energy of the adsorbed complex less that of the reactants apart. It's negative where the gas binds, before it reacts. Only places near the reacting sites were searched.", "eV": {"r²SCAN+rVV10": -0.31, "CCSD(T) on a cluster": -0.39, "HSE06-D3(BJ)": -0.48, "rev-vdW-DF2": -0.29, "RPBE": 0.24, "ωB97M-V": -0.39}, "agreement": "The slab's 4 methods with dispersion agree on the sign, and span 0.19 eV, or 61% of r²SCAN+rVV10's value. RPBE, without dispersion, has the opposite sign to r²SCAN+rVV10.", "zero_point_term_to_add_eV": {"r²SCAN+rVV10": 0.01}}, {"quantity": "reaction energy", "definition": "The energy of the products apart less that of the reactants apart. It's negative where the step releases energy. The surface after was relaxed from this path's end, and may not be in its lowest form.", "eV": {"r²SCAN+rVV10": 0.4, "CCSD(T) on a cluster": 0.31, "HSE06-D3(BJ)": 0.15, "rev-vdW-DF2": 0.32, "RPBE": 0.7, "ωB97M-V": 0.36}, "agreement": "The slab's 4 methods with dispersion agree on the sign, and span 0.25 eV, or 62% of r²SCAN+rVV10's value. RPBE, without dispersion, has the same sign as r²SCAN+rVV10.", "zero_point_term_to_add_eV": {"r²SCAN+rVV10": -0.03}}, {"quantity": "reaction energy before anything leaves", "definition": "The energy of the path's end less that of the reactants apart.", "eV": {"r²SCAN+rVV10": 0.25, "CCSD(T) on a cluster": 0.18, "HSE06-D3(BJ)": -0.01, "rev-vdW-DF2": 0.2, "RPBE": 0.86, "ωB97M-V": 0.22}, "agreement": "The slab's 4 methods with dispersion lie on both sides of zero, and span 0.26 eV, or 104% of r²SCAN+rVV10's value. RPBE, without dispersion, has the same sign as r²SCAN+rVV10.", "zero_point_term_to_add_eV": {"r²SCAN+rVV10": 0.01}}, {"quantity": "desorption energy of what leaves", "definition": "The energy of the products apart less that of the path's end. It includes the surface's relaxation afterwards, and no barrier to it was searched for.", "eV": {"r²SCAN+rVV10": 0.16, "CCSD(T) on a cluster": 0.12, "HSE06-D3(BJ)": 0.16, "rev-vdW-DF2": 0.12, "RPBE": -0.16, "ωB97M-V": 0.14}, "agreement": "The slab's 4 methods with dispersion agree on the sign, and span 0.04 eV, or 25% of r²SCAN+rVV10's value. RPBE, without dispersion, has the opposite sign to r²SCAN+rVV10.", "zero_point_term_to_add_eV": {"r²SCAN+rVV10": -0.04}}], "rate_constants": {"about": "log₁₀ of rates in s⁻¹ over one saddle at one site, by harmonic transition-state theory. Each takes its method's energies, and r²SCAN+rVV10's quantum vibrations of the atoms that the zero-point terms cover, with those under 50 cm⁻¹ raised to that. The spread is that of the methods with dispersion. It isn't the whole error, since tunnelling, other paths, anharmonic motion and the other atoms' entropy are left out. None is given where a barrier is too low for the theory, or from a molecule that the method binds by under 3kT. They haven't been checked against measurements, and aren't rates of growth or etching.", "tables": [{"of": "From the gas over saddle 2. It's for a free site and an ideal gas at 1 Torr, and holds while adsorbed molecules mostly desorb again. None is given where they would mostly fill the site.", "rates": [{"celsius": 300, "log10_per_second": {"r²SCAN+rVV10": -10.2, "CCSD(T) on a cluster": -12.0, "HSE06-D3(BJ)": -9.0, "rev-vdW-DF2": -9.0, "RPBE": -16.9, "ωB97M-V": -12.0}, "spread_in_decades": 3.0}, {"celsius": 400, "log10_per_second": {"r²SCAN+rVV10": -8.3, "CCSD(T) on a cluster": -9.8, "HSE06-D3(BJ)": -7.3, "rev-vdW-DF2": -7.3, "RPBE": -14.0, "ωB97M-V": -9.8}, "spread_in_decades": 2.5}, {"celsius": 500, "log10_per_second": {"r²SCAN+rVV10": -6.9, "CCSD(T) on a cluster": -8.2, "HSE06-D3(BJ)": -6.0, "rev-vdW-DF2": -6.0, "RPBE": -11.8, "ωB97M-V": -8.2}, "spread_in_decades": 2.2}]}, {"of": "From intermediate 1 over saddle 2.", "rates": [{"celsius": 300, "log10_per_second": {"r²SCAN+rVV10": -1.9, "CCSD(T) on a cluster": -4.0, "HSE06-D3(BJ)": -2.0, "rev-vdW-DF2": -0.8, "RPBE": null, "ωB97M-V": -3.9}, "spread_in_decades": 3.2}, {"celsius": 400, "log10_per_second": {"r²SCAN+rVV10": 0.3, "CCSD(T) on a cluster": -1.5, "HSE06-D3(BJ)": 0.1, "rev-vdW-DF2": 1.2, "RPBE": null, "ωB97M-V": -1.4}, "spread_in_decades": 2.7}, {"celsius": 500, "log10_per_second": {"r²SCAN+rVV10": 1.9, "CCSD(T) on a cluster": 0.4, "HSE06-D3(BJ)": 1.8, "rev-vdW-DF2": 2.7, "RPBE": null, "ωB97M-V": 0.4}, "spread_in_decades": 2.3}]}]}, "notes": ["Where two minima follow each other on the path, the saddle between them wasn't located. They can differ in conformation or in bonding."], "states": {"about": "All of these are r²SCAN+rVV10's, unless a key names another method. An atom's number is its place in the cell, and a bonded neighbour is any atom within about 1.3 times the sum of the covalent radii, which at a saddle can be a mere contact. Energies count from the surface before the step, with any arriving gas far away. An imaginary wavenumber is from DFT's curvature along a direction that the optimiser's model gave, so its size is a lower limit. Stiff vibrations are the harmonic ones above 1300 cm⁻¹, of the atoms around the reacting bonds alone. Bader's charges are left out where their basins were doubtful, and on a slab with covalent bonds between like atoms, where their signs can mislead. Löwdin's are on another scale, and are too positive by the electrons that their orbitals miss, as their mean shows. A slab's gap and edges are those of the whole thin slab at its k-points, surface states and underside included, so they aren't the material's own. Those points omit Γ, so they can overstate even the slab's gap, and serve only to compare states. Where a molecule has no bound empty level, its LUMO is a state of its box. The dipole is the whole cell's, and is positive where its positive end is on top.", "in_order": [{"state": "the surface before the step", "is": "a minimum", "lengths_Å": {"Sn11–H159": 1.72}, "stiff_vibrations_per_cm": [1851, 2051], "bonded_neighbours_Å": {"Sn11": "H159 1.72, Ge23 2.61, Ge27 2.61, Ge12 2.67", "H159": "Sn11 1.72"}, "loewdin_charges_e": {"Sn11": 0.34, "H159": -0.07, "mean of all atoms": 0.03}, "gap_eV": {"r²SCAN+rVV10": 1.78, "HSE06-D3(BJ)": 2.17}, "band_edges_from_the_vacuum_eV": {"r²SCAN+rVV10": {"highest_filled": -5.12, "lowest_empty": -3.34}, "HSE06-D3(BJ)": {"highest_filled": -5.29, "lowest_empty": -3.12}}, "dipole_e_Å": 0.19}, {"state": "the arriving gas", "is": "a molecule of SiHCl₃", "lengths_Å": {"H165–Cl162": 2.87, "Si161–Cl162": 2.03, "Si161–H165": 1.47}, "stiff_vibrations_per_cm": [2303], "bonded_neighbours_Å": {"Si161": "H165 1.47, Cl164 2.03, Cl162 2.03, Cl163 2.03", "Cl162": "Si161 2.03", "H165": "Si161 1.47"}, "loewdin_charges_e": {"Si161": 1.09, "Cl162": -0.22, "H165": -0.08, "mean of all atoms": 0.07}, "homo_lumo_gap_eV": {"r²SCAN+rVV10": 7.45, "HSE06-D3(BJ)": 8.21}}, {"state": "the adsorbed complex", "is": "a minimum off the path, the lowest that was found with the gas whole, which may lie at another site", "energy_eV": -0.31, "lengths_Å": {"H165–Cl162": 2.87, "Si161–Cl162": 2.03, "Si161–H165": 1.47, "Si161–H157": 2.93, "Si161–H156": 2.95}, "stiff_vibrations_per_cm": [1857, 2053, 2276], "bonded_neighbours_Å": {"H156": "Ge14 1.54", "H157": "Ge15 1.54", "Si161": "H165 1.47, Cl164 2.03, Cl162 2.03, Cl163 2.03", "Cl162": "Si161 2.03", "H165": "Si161 1.47"}, "loewdin_charges_e": {"H156": -0.04, "H157": -0.04, "Si161": 1.06, "Cl162": -0.21, "H165": -0.1, "mean of all atoms": 0.03}, "gap_eV": {"r²SCAN+rVV10": 1.78, "HSE06-D3(BJ)": 2.17}, "dipole_e_Å": 0.07}, {"state": "the path's start", "is": "a minimum", "energy_eV": -0.26, "lengths_Å": {"Si161–Sn11": 4.56, "Si161–H159": 3.18, "H165–Cl162": 2.86, "Si161–Cl162": 2.03, "Si161–H165": 1.47, "Sn11–H159": 1.72}}, {"state": "saddle 1", "is": "a saddle", "energy_eV": 0.72, "lengths_Å": {"Si161–Sn11": 3.23, "Si161–H159": 1.58, "H165–Cl162": 2.68, "Si161–Cl162": 2.31, "Si161–H165": 1.47, "Sn11–H159": 1.97}, "angles_deg": {"Cl162–Si161–Sn11": 59, "H165–Si161–Sn11": 147, "H159–Sn11–Si161": 22, "Cl162–Si161–H159": 79, "H165–Si161–H159": 154, "Sn11–H159–Si161": 130, "Si161–Cl162–H165": 33, "Si161–H165–Cl162": 60}, "imaginary_wavenumber_per_cm": 121, "stiff_vibrations_per_cm": [1647, 2076, 2261], "bonded_neighbours_Å": {"Sn11": "H159 1.97, Ge23 2.60, Ge27 2.61, Ge12 2.69, Cl162 2.86", "H159": "Si161 1.58, Sn11 1.97", "Si161": "H165 1.47, H159 1.58, Cl163 2.07, Cl164 2.12, Cl162 2.31", "Cl162": "Si161 2.31, Sn11 2.86", "H165": "Si161 1.47"}, "loewdin_charges_e": {"Sn11": 0.53, "H159": -0.14, "Si161": 0.97, "Cl162": -0.35, "H165": -0.07, "mean of all atoms": 0.03}, "gap_eV": {"r²SCAN+rVV10": 1.59, "HSE06-D3(BJ)": 1.96}, "dipole_e_Å": -0.37}, {"state": "intermediate 1", "is": "a minimum", "energy_eV": -0.35, "lengths_Å": {"Si161–Sn11": 4.39, "Si161–H159": 1.48, "H165–Cl162": 3.11, "Si161–Cl162": 3.43, "Si161–H165": 1.47, "Sn11–H159": 3.27}, "stiff_vibrations_per_cm": [2067, 2246, 2300], "bonded_neighbours_Å": {"Sn11": "Cl162 2.38, Ge27 2.60, Ge23 2.61, Ge12 2.67", "H159": "Si161 1.48", "Si161": "H165 1.47, H159 1.48, Cl163 2.04, Cl164 2.05", "Cl162": "Sn11 2.38", "H165": "Si161 1.47"}, "loewdin_charges_e": {"Sn11": 0.54, "H159": -0.12, "Si161": 0.95, "Cl162": -0.34, "H165": -0.07, "mean of all atoms": 0.03}, "gap_eV": {"r²SCAN+rVV10": 1.78, "HSE06-D3(BJ)": 2.17}, "dipole_e_Å": -0.24, "other_bonds_since_the_reactants": "Sn11–Cl162 formed"}, {"state": "intermediate 2", "is": "a minimum", "energy_eV": -0.28, "lengths_Å": {"Si161–Sn11": 4.6, "Si161–H159": 1.47, "H165–Cl162": 3.07, "Si161–Cl162": 3.73, "Si161–H165": 1.47, "Sn11–H159": 5.69}, "other_bonds_since_the_reactants": "Sn11–Cl162 formed"}, {"state": "saddle 2", "is": "a saddle", "energy_eV": 1.37, "lengths_Å": {"Si161–Sn11": 2.96, "Si161–H159": 1.48, "H165–Cl162": 1.95, "Si161–Cl162": 3.26, "Si161–H165": 1.61, "Sn11–H159": 3.14}, "angles_deg": {"Cl162–Si161–Sn11": 69, "H165–Si161–Sn11": 44, "H159–Sn11–Si161": 28, "Cl162–Si161–H159": 151, "H165–Si161–H159": 125, "Sn11–H159–Si161": 69, "Si161–Cl162–H165": 21, "Si161–H165–Cl162": 132}, "imaginary_wavenumber_per_cm": 370, "stiff_vibrations_per_cm": [1484, 2060, 2217], "bonded_neighbours_Å": {"Sn11": "H165 2.11, Ge23 2.58, Ge27 2.60, Ge12 2.68, Si161 2.96", "H159": "Si161 1.48", "Si161": "H159 1.48, H165 1.61, Cl164 2.03, Cl163 2.03, Sn11 2.96", "Cl162": "none", "H165": "Si161 1.61, Sn11 2.11"}, "loewdin_charges_e": {"Sn11": 0.42, "H159": -0.09, "Si161": 0.9, "Cl162": -0.56, "H165": 0.02, "mean of all atoms": 0.03}, "gap_eV": {"r²SCAN+rVV10": 1.48, "HSE06-D3(BJ)": 1.85}, "dipole_e_Å": -0.04}, {"state": "the path's end", "is": "a minimum", "energy_eV": 0.25, "lengths_Å": {"Si161–Sn11": 2.57, "Si161–H159": 1.48, "H165–Cl162": 1.29, "Si161–Cl162": 3.89, "Si161–H165": 3.05, "Sn11–H159": 3.4}, "stiff_vibrations_per_cm": [2045, 2214, 2752], "bonded_neighbours_Å": {"Sn11": "Si161 2.57, Ge27 2.62, Ge23 2.62, Ge12 2.67", "H159": "Si161 1.48", "Si161": "H159 1.48, Cl163 2.05, Cl164 2.08, Sn11 2.57", "Cl162": "H165 1.29", "H165": "Cl162 1.29"}, "loewdin_charges_e": {"Sn11": 0.19, "H159": -0.07, "Si161": 0.73, "Cl162": -0.19, "H165": 0.25, "mean of all atoms": 0.03}, "gap_eV": {"r²SCAN+rVV10": 1.77, "HSE06-D3(BJ)": 2.16}, "dipole_e_Å": 0.1}, {"state": "the surface after the step", "is": "a minimum", "lengths_Å": {"Si161–Sn11": 2.58, "Si161–H159": 1.48, "Sn11–H159": 3.53}, "stiff_vibrations_per_cm": [2052, 2223], "bonded_neighbours_Å": {"Sn11": "Si161 2.58, Ge23 2.61, Ge27 2.61, Ge12 2.67", "H159": "Si161 1.48", "Si161": "H159 1.48, Cl163 2.06, Cl164 2.06, Sn11 2.58"}, "loewdin_charges_e": {"Sn11": 0.18, "H159": -0.07, "Si161": 0.76, "mean of all atoms": 0.03}, "gap_eV": {"r²SCAN+rVV10": 1.77, "HSE06-D3(BJ)": 2.16}, "band_edges_from_the_vacuum_eV": {"r²SCAN+rVV10": {"highest_filled": -5.14, "lowest_empty": -3.37}, "HSE06-D3(BJ)": {"highest_filled": -5.32, "lowest_empty": -3.15}}, "dipole_e_Å": 0.16}, {"state": "the leaving gas", "is": "a molecule of HCl", "lengths_Å": {"H165–Cl162": 1.28}, "stiff_vibrations_per_cm": [2969], "bonded_neighbours_Å": {"Cl162": "H165 1.28", "H165": "Cl162 1.28"}, "loewdin_charges_e": {"Cl162": -0.19, "H165": 0.28, "mean of all atoms": 0.05}, "homo_lumo_gap_eV": {"r²SCAN+rVV10": 7.77, "HSE06-D3(BJ)": 8.29}}]}, "structures": {"about": "Positions in Å of the reacting groups and the atoms that hold them, with the vacuum along +z. The slab is periodic in its plane, so two bonded atoms may be printed a cell apart. The minima and saddles are r²SCAN+rVV10's.", "the path's start": "Sn11 8.73 7.98 15.53; Ge12 11.39 8.00 15.39; Ge23 8.09 5.93 14.05; Ge27 8.08 10.07 14.11; H159 8.11 7.84 17.13; Si161 7.17 9.89 19.38; Cl162 6.03 10.22 17.73; Cl163 9.14 10.21 18.95; Cl164 6.92 7.98 20.01; H165 6.76 10.81 20.43", "saddle 1": "Sn11 8.77 7.99 15.38; Ge12 11.46 8.01 15.37; Ge23 8.06 5.87 14.05; Ge27 8.08 10.13 14.06; H159 8.88 7.30 17.22; Si161 8.40 7.94 18.59; Cl162 6.63 8.50 17.21; Cl163 9.58 9.64 18.51; Cl164 9.52 6.36 19.44; H165 7.47 8.10 19.71", "saddle 2": "Sn11 8.82 7.98 15.28; Ge12 11.49 8.00 15.37; Ge23 8.06 5.84 14.05; Ge27 8.06 10.14 14.06; H159 8.95 9.65 17.94; Si161 7.78 8.75 17.95; Cl162 6.07 6.28 16.68; Cl163 6.11 9.89 17.70; Cl164 7.78 7.73 19.70; H165 7.53 7.55 16.90", "the path's end": "Sn11 8.76 8.01 15.52; Ge12 11.42 8.01 15.36; Ge23 8.08 5.91 14.12; Ge27 8.10 10.07 14.05; H159 9.13 9.72 18.43; Si161 8.21 8.67 17.94; Cl162 5.81 5.65 17.39; Cl163 6.30 9.41 18.13; Cl164 8.44 7.10 19.29; H165 6.78 5.99 18.18"}, "run_times": ["relaxations with the learned potential PET-MAD and D3(BJ) (160 atoms): 27 s on 8 vCPUs (AMD EPYC).", "search for the step's paths with the learned potential PET-MAD and D3(BJ) (165 atoms): 5,210 s on 16 vCPUs (AMD EPYC).", "r²SCAN+rVV10 relaxation in our DFT code, with the learned potential PET-MAD choosing the steps, 5 runs (160 to 165 atoms): 150 to 452 s each on 16 vCPUs (AMD EPYC, Intel Xeon, Intel Xeon 6975P-C).", "r²SCAN+rVV10 single point in our DFT code, with a search for lower electronic states, 11 runs (160 to 165 atoms): 228 to 959 s each on 16 vCPUs (AMD EPYC, Intel Xeon, Intel Xeon Platinum 8488C).", "r²SCAN+rVV10 relaxation of a molecule in our DFT code, with the learned potential PET-MAD choosing the steps, 2 runs (2 to 5 atoms): 15 to 16 s each on 8 vCPUs (AMD EPYC).", "r²SCAN+rVV10 single point of a molecule in our DFT code, with a search for lower electronic states, 2 runs (2 to 5 atoms): 18 to 22 s each on 8 vCPUs (AMD EPYC, AMD EPYC 9755).", "r²SCAN+rVV10 search for saddles and their ends in our DFT code, with the learned potential PET-MAD choosing the steps (165 atoms): 4,172 s on 16 vCPUs (AMD EPYC).", "rev-vdW-DF2 single point of a molecule in our DFT code, with a search for lower electronic states, 2 runs (2 to 5 atoms): 12 to 13 s each on 8 vCPUs (AMD EPYC, AMD EPYC 9755).", "RPBE single point of a molecule in our DFT code, with a search for lower electronic states, 2 runs (2 to 5 atoms): 7 s each on 8 vCPUs (AMD EPYC, AMD EPYC 9755).", "HSE06-D3(BJ) single point of a molecule in our DFT code, with a search for lower electronic states, 2 runs (2 to 5 atoms): 13 to 16 s each on 8 vCPUs (AMD EPYC, AMD EPYC 9755).", "ωB97M-V single point of a molecule in our DFT code, with a search for lower electronic states, 2 runs (2 to 5 atoms): 46 to 86 s each on 8 vCPUs (AMD EPYC).", "rev-vdW-DF2 single point in our DFT code, with a search for lower electronic states (160 atoms): 245 s on 16 vCPUs (AMD EPYC).", "RPBE single point in our DFT code, with a search for lower electronic states (160 atoms): 249 s on 16 vCPUs (Intel Xeon).", "a run of our DFT code that needed more memory, 4 runs (160 to 163 atoms): 667 to 1,691 s each on 16 vCPUs (AMD EPYC, AMD EPYC 9755, Intel Xeon).", "HSE06-D3(BJ) single point in our DFT code, with a search for lower electronic states (160 atoms): 2,155 s on 32 vCPUs (Intel Xeon).", "ωB97M-V single point in our DFT code, with a search for lower electronic states (160 atoms): 3,157 s on 32 vCPUs (AMD EPYC).", "rev-vdW-DF2 single points on 6 structures in our DFT code, with a search for lower electronic states (165 atoms): 2,904 s on 16 vCPUs (Intel Xeon).", "RPBE single points on 6 structures in our DFT code, with a search for lower electronic states (165 atoms): 1,408 s on 16 vCPUs (AMD EPYC).", "HSE06-D3(BJ) single points on 6 structures in our DFT code, with a search for lower electronic states (165 atoms): 266 s on one H100.", "ωB97M-V single points on 6 structures in our DFT code, with a search for lower electronic states (165 atoms): 792 s on one H100.", "r²SCAN+rVV10 force constants by finite differences in our DFT code, 7 runs (160 to 165 atoms): 1,401 to 9,344 s each on 16 vCPUs (AMD EPYC, AMD EPYC 9755, Intel Xeon).", "r²SCAN+rVV10 force constants by finite differences in our DFT code, 2 runs (2 to 5 atoms): 28 to 65 s each on 8 vCPUs (AMD EPYC, AMD EPYC 9755).", "single points of a molecule or a capped cluster in HSE06-D3(BJ), ωB97M-V, r²SCAN+rVV10, in a triple-zeta basis, in our DFT code, 9 runs (2 to 19 atoms): 4 to 43 s each on 8 vCPUs (AMD EPYC).", "CCSD(T) of a molecule or a capped cluster in a triple-zeta basis, with MP2 in a quadruple-zeta one, in our DFT code (14 atoms): 44 s on 16 vCPUs (Intel Xeon).", "CCSD(T) of a molecule or a capped cluster in a triple-zeta basis, with MP2 in a quadruple-zeta one, in our DFT code, 2 runs (2 to 5 atoms): 5 to 10 s each on 8 vCPUs (AMD EPYC).", "CCSD(T) of a molecule or a capped cluster in a triple-zeta basis, with MP2 in a quadruple-zeta one, in our DFT code, 6 runs (17 to 19 atoms): 51 to 146 s each on 32 vCPUs (AMD EPYC, Intel Xeon)."]}